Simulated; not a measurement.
{"formula": "AgPb2Cl5", "space_group": "C2/c", "property": "refractive index and optical absorption", "method": {"name": "r²SCAN with spin–orbit coupling, by independent particles, with the shift that would give HSE06's gap without the coupling, and without excitons, local fields or phonons", "program": "dft", "known_error": "In our tests it missed 15 measured gaps of compounds of Tl, Pb or Bi by 0.4 eV on average, mostly too low, and eight refractive indices were 4% too high."}, "notes": ["Each transition is smeared by 0.1 eV, which limits how well an onset is placed.", "In our tests on five halides of Tl or Pb, HSE06's gap with the coupling was 0.4 to 1.0 eV narrower than the measured one.", "The remaining notes are on the crystal's structure and ground state.", "r²SCAN+rVV10 puts Cu's and Ag's filled d levels too high, so such a compound's gap is typically 1 to 2 eV too narrow, and can close.", "With spin–orbit coupling a gap in r²SCAN+rVV10 is usually too narrow, so it needn't be nearer the real one than the gap without."], "structure": {"cell": {"a": 15.72, "b": 6.712, "c": 7.651, "beta": 96.13}, "sites": [["Ag", "4c", 0.25, 0.25, 0], ["Pb", "8f", 0.103, 0.2316, 0.5651], ["Cl", "4e", 0, 0.0764, 0.25], ["Cl", "8f", 0.0856, 0.3799, 0.9224], ["Cl", "8f", 0.222, 0.0881, 0.3177]], "relaxed_in": "r²SCAN+rVV10", "starting_structure": "a calculated one from the Open Quantum Materials Database"}, "values": {"refractive_index_at_long_wavelengths": 2.18, "electronic_permittivity": 4.74, "refractive_index_at_589_nm": 2.27, "refractive_index_at_589_nm_by_polarisation": {"along b": 2.23, "at 36° from a": 2.27, "at 29° from c": 2.31}, "birefringence_at_long_wavelengths": 0.066, "birefringence_at_589_nm": 0.085, "abbe_number": 16, "onset_of_direct_absorption_at_1_per_μm_eV": 3.16, "onset_above_band_gap_eV": 0.27, "onset_of_direct_absorption_at_10_per_μm_eV": 4.13, "direct_absorption_at_589_nm_per_μm": 0, "efficiency_of_an_ideal_solar_cell_0.5_μm_thick_by_direct_absorption_percent": 3.4}, "ground_state": {"method": "r²SCAN+rVV10", "program": "dft", "energy_above_hull_meV_per_atom": 6, "magnetic_order": "none"}, "notes_on_the_results": {"notes": ["Every transition is moved up by 0.84 eV, which without the coupling would make the least direct gap 3.51 eV, as in HSE06. The coupling narrows r²SCAN's least direct gap by 0.61 eV, to 2.06 eV, which the shift makes 2.90 eV. It narrows r²SCAN's band gap by 0.63 eV, and the same change turns the 3.51 eV in HSE06 into 2.89 eV.", "Some polarisation reaches 1 per μm at 3.04 eV, and at 3.38 eV all of them do, a spread of 0.34 eV. The first polarisation lies at 16° from c and the last at 48° from a, 65° apart.", "Up to 10 eV, the mean ε₂, smoothed by 0.1 eV, has peaks of 6.2 at 5.8 eV and 5.9 at 7.4 eV.", "Sunlight (AM1.5G) offers 2.5 mA/cm² above the band gap of 2.89 eV, of which a film 500 nm thick on a mirror, with no reflection at its front, absorbs 1.4. With only the radiative loss of a perfect absorber with that gap, a film's efficiency would be 3.4%.", "Without the coupling, by the same functional and shift, absorption would reach 1 per μm at 3.95 eV, which is 0.44 eV above its band gap of 3.51 eV; the spread between polarisations would be 0.33 eV; the index at 589 nm would be 2.20; the Abbe number would be 22.0; a film's efficiency would be 0.3%."]}, "run_times": {"this_property": ["r²SCAN single point (16 atoms, 30 k-points): 10 s on 4 vCPUs (Intel Xeon).", "r²SCAN single point (16 atoms, 100 k-points): 5 s on 16 vCPUs (AMD EPYC).", "r²SCAN single point with band energies (16 atoms, 30 k-points, bands at 72 k-points): 9 s on 16 vCPUs (Intel Xeon).", "r²SCAN single point with band energies (16 atoms, 30 k-points, bands at 10 k-points): 15 s on 4 vCPUs (Intel Xeon).", "HSE06 single point with band energies (16 atoms, 30 k-points, bands at 4 k-points): 33 s on 16 vCPUs (Intel Xeon).", "r²SCAN+SOC single point with band energies (16 atoms, 30 k-points, with a search for the band edges over many further k-points): 24 s on 16 vCPUs (Intel Xeon).", "r²SCAN+SOC single point with independent-particle optics (16 atoms, 90 k-points, 720-point k-mesh for the optics, 312 bands): 21 min on 16 vCPUs (Intel Xeon).", "r²SCAN single point with independent-particle optics (16 atoms, 90 k-points, 720-point k-mesh for the optics, 156 bands): 93 s on 16 vCPUs (Intel Xeon).", "r²SCAN single point with independent-particle optics (16 atoms, 48 k-points, 156 bands, k·p interpolation between the k-points): 69 s on 4 vCPUs (Intel Xeon).", "Together these used 6.5 vCPU-hours."]}}